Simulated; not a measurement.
{"title": "SiHCl₃(g) → SiCl₃* + H*, at two bonded surface atoms (bare Ge and bare Ge) on otherwise H-covered Ge(110)", "sort": "dissociative adsorption", "process": "epitaxy on Ge from the vapour, or its doping, pretreatment or contamination", "equation": "SiHCl₃(g) → SiCl₃* + H*", "surface": "H-covered Ge(110): unreconstructed. Each dangling bond bears H, except at the reacting site. The site is two bonded surface atoms (Ge and Ge), which are bare. What it costs to uncover a site isn't counted. In the equation, * marks a group on the surface.", "molecules": ["trichlorosilane"], "series": [{"series": "dissociative adsorption, as the reaction changes (crystal: Ge; face: (110); cover of the other sites: H; at two bonded surface atoms (bare Ge and bare Ge))", "what_changes": "the reaction", "here": "SiHCl₃(g) → SiCl₃* + H*"}, {"series": "dissociative adsorption, as the crystal changes (reaction: SiHCl₃(g) → SiCl₃* + H*; face: (110); cover of the other sites: H; site: two bonded surface atoms)", "what_changes": "the crystal", "here": "Ge, at two bonded surface atoms (bare Ge and bare Ge)"}, {"series": "dissociative adsorption, as the face changes (reaction: SiHCl₃(g) → SiCl₃* + H*; crystal: Ge; cover of the other sites: H)", "what_changes": "the face", "here": "(110), at two bonded surface atoms (bare Ge and bare Ge)"}], "method": {"slab": "The slab has 5 atomic layers, and was built at the bulk's r²SCAN+rVV10 lattice constants. Its lowest layer is held, as is the underside's ending of H. The top's reconstruction and cover were chosen, and weren't tested against others. For this record DFT relaxed all but the 24 held atoms of the slab's 82 (Ge₆₀H₂₂), in a periodic cell of 12.00 by 11.31 Å at 90° (1.36 nm²) that is 27.5 Å high.", "dft": "Plane-wave PAW DFT in our DFT code, with a cutoff of 510 eV (around which the plane waves fade out), a 2×2 mesh of k-points shifted from Γ by 0.5 and 0.5 of a step, Gaussian smearing of 0.02 eV and a dipole correction. Each gas is one molecule in a box, at the same cutoff. Structures were converged on r²SCAN+rVV10's own forces, to 0.03 eV/Å unless a doubt says otherwise, by our optimiser, in which a learned potential only chooses the next point. Each energy is then a single point with a search for lower electronic states, magnetic ones included. The values in HSE06-D3(BJ), rev-vdW-DF2 and RPBE are such single points on r²SCAN+rVV10's structures, and not those methods' own minima or saddles. RPBE has no dispersion term, so can put a state that dispersion binds, as it does a large adsorbed molecule, far too high.", "search": "Paths were searched with the potential PET-MAD (PET-MAD-S 1.6, learned from r²SCAN without spin), with D3(BJ) added. From 2 choices of reacting atoms it relaxed 96 poses with the bonds half made, tried to climb from 2 of them to saddles, and drove the bonds from 10 other starts, and found 10 paths, repeats included. One of the lowest paths was then tried in DFT. Each saddle has a negative curvature in DFT, and was followed down on both sides. A lower path, or another reaction altogether, may exist. Any barrier between the gas and the path's start wasn't searched for in DFT.", "clusters": "A value “on a cluster” is the slab's in HSE06-D3(BJ), plus the named method's less HSE06-D3(BJ)'s on H13Cl3Ge6Si, which is cut from each structure around the reacting atoms, with H on its 10 cut bonds. A gas is its own cluster. Those runs are our DFT code's, all-electron and scalar-relativistic, with the functionals in x2c-TZVPPall with added diffuse functions, and with no counterpoise correction. Whatever the cluster leaves out, such as most of a molecule's binding by dispersion, stays the hybrid's. As a test of the cut, the change from r²SCAN+rVV10 to HSE06-D3(BJ) in the barrier differs by 0.02 eV between cluster and slab, or 3% of that value.", "zero_point_terms": "They are harmonic, from the vibrations of 13 atoms at and around the reacting bonds, with all the others held. Each is for r²SCAN+rVV10's own states, and needn't suit a method whose value is between others.", "warnings": "The optimiser's points go through the program's interface for dynamics, which can warn of a trajectory's energy whenever the search jumps to an unrelated structure. A real change of electronic state at a given structure shows against its single point, and is then listed as a doubt."}, "known_errors": ["This sort of step missed our check against measurements. Against 3 measured activation energies of hydrides' and HCl's sticking on Si(001) and Ge(001), with zero-point terms added and the lowest of our mechanisms for each, r²SCAN+rVV10 was off by 0.33 eV on average (98% of their mean size), and too low in each. On the same structures the error was 0.26 eV (77%) in HSE06-D3(BJ), 0.21 eV (62%) in rev-vdW-DF2, 0.19 eV (57%) in RPBE. An apparent activation energy of sticking is only a rough measure of the saddle's energy from the gas.", "In 94 random steps of this kind, a second search with two to four times the tries found a path more than 0.1 eV lower, or one with no barrier, in 6, where barriers averaged 1.0 eV. Six slower ones hadn't ended, and neither search can find a mechanism that wasn't among its routes.", "On our structures, mostly of non-metals, VASP's single points repeated 133 of r²SCAN+rVV10's barriers to 0.008 eV on average (1% of their mean size), and 159 reaction energies to 0.012 eV (1%). A finer k-mesh moved such values by under 0.01 eV on average (under 1%), and by 0.17 eV at most.", "Energies are electronic ones, extrapolated to no smearing, with no zero-point, thermal or entropy terms and no spin–orbit coupling. They hold for this slab and coverage, and the slab's size wasn't varied for this case."], "reacting_bonds": {"site_and_mechanism": "SiCl₃ goes to a surface Ge atom and H to the other", "bonds_to_form": ["Si83–Ge4", "H87–Ge8"], "bonds_to_break": ["Si83–H87"]}, "outcome": "One saddle was found on the path.", "values": [{"quantity": "barrier", "definition": "The energy of the saddle less that of the path's start.", "eV": {"r²SCAN+rVV10": 0.86, "HSE06-D3(BJ)": 0.9, "rev-vdW-DF2": 0.97, "RPBE": 1.01, "ωB97M-V on a cluster": 1.04}, "agreement": "The slab's 3 methods with dispersion span 0.11 eV, or 13% of r²SCAN+rVV10's value.", "zero_point_term_to_add_eV": {"r²SCAN+rVV10": -0.04}}, {"quantity": "saddle's energy from the gas", "definition": "The energy of the saddle less that of the reactants apart. It's negative where the saddle lies below the gas's level.", "eV": {"r²SCAN+rVV10": 0.47, "HSE06-D3(BJ)": 0.33, "rev-vdW-DF2": 0.62, "RPBE": 1.31, "ωB97M-V on a cluster": 0.54}, "agreement": "The slab's 3 methods with dispersion agree on the sign, and span 0.29 eV, or 62% of r²SCAN+rVV10's value. RPBE, without dispersion, has the same sign as r²SCAN+rVV10.", "zero_point_term_to_add_eV": {"r²SCAN+rVV10": -0.03}}, {"quantity": "reverse barrier", "definition": "The energy of the saddle less that of the path's end.", "eV": {"r²SCAN+rVV10": 2.07, "HSE06-D3(BJ)": 2.13, "rev-vdW-DF2": 1.82, "RPBE": 1.76, "ωB97M-V on a cluster": 2.26}, "agreement": "The slab's 3 methods with dispersion span 0.31 eV, or 15% of r²SCAN+rVV10's value.", "zero_point_term_to_add_eV": {"r²SCAN+rVV10": -0.04}}, {"quantity": "largest rise", "definition": "Each method's own largest rise from one state to a later one, between the reactants and the products, among the states that it calculated. In r²SCAN+rVV10 it's from the path's start to the saddle.", "eV": {"r²SCAN+rVV10": 0.86, "HSE06-D3(BJ)": 0.9, "rev-vdW-DF2": 0.97, "RPBE": 1.31, "ωB97M-V on a cluster": 1.04}, "agreement": "The slab's 3 methods with dispersion span 0.11 eV, or 13% of r²SCAN+rVV10's value.", "zero_point_term_to_add_eV": {"r²SCAN+rVV10": -0.04}}, {"quantity": "adsorption energy", "definition": "The energy of the path's start less that of the reactants apart. It's negative where the gas binds, before it reacts. Only places near the reacting sites were searched.", "eV": {"r²SCAN+rVV10": -0.39, "HSE06-D3(BJ)": -0.57, "rev-vdW-DF2": -0.36, "RPBE": 0.3, "ωB97M-V on a cluster": -0.51}, "agreement": "The slab's 3 methods with dispersion agree on the sign, and span 0.21 eV, or 54% of r²SCAN+rVV10's value. RPBE, without dispersion, has the opposite sign to r²SCAN+rVV10.", "zero_point_term_to_add_eV": {"r²SCAN+rVV10": 0.01}}, {"quantity": "reaction energy", "definition": "The energy of the path's end less that of the reactants apart. It's negative where the step releases energy. The product is the minimum in which this path ends, and may not be the lowest.", "eV": {"r²SCAN+rVV10": -1.59, "HSE06-D3(BJ)": -1.79, "rev-vdW-DF2": -1.21, "RPBE": -0.45, "ωB97M-V on a cluster": -1.73}, "agreement": "The slab's 3 methods with dispersion agree on the sign, and span 0.58 eV, or 36% of r²SCAN+rVV10's value. RPBE, without dispersion, has the same sign as r²SCAN+rVV10.", "zero_point_term_to_add_eV": {"r²SCAN+rVV10": 0.01}}], "rate_constants": {"about": "log₁₀ of rates in s⁻¹ over one saddle at one site, by harmonic transition-state theory. Each takes its method's energies, and r²SCAN+rVV10's quantum vibrations of the atoms that the zero-point terms cover, with those under 50 cm⁻¹ raised to that. The spread is that of the methods with dispersion. It isn't the whole error, since tunnelling, other paths, anharmonic motion and the other atoms' entropy are left out. None is given where a barrier is too low for the theory, or from a molecule that the method binds by under 3kT. They haven't been checked against measurements, and aren't rates of growth or etching.", "tables": [{"of": "From the gas over the saddle. It's for a free site and an ideal gas at 1 Torr, and holds while adsorbed molecules mostly desorb again. None is given where they would mostly fill the site.", "rates": [{"celsius": 300, "log10_per_second": {"r²SCAN+rVV10": -3.6, "HSE06-D3(BJ)": -2.4, "rev-vdW-DF2": -4.9, "RPBE": -10.9, "ωB97M-V on a cluster": -4.2}, "spread_in_decades": 2.5}, {"celsius": 400, "log10_per_second": {"r²SCAN+rVV10": -2.9, "HSE06-D3(BJ)": -1.9, "rev-vdW-DF2": -4.0, "RPBE": -9.1, "ωB97M-V on a cluster": -3.4}, "spread_in_decades": 2.1}, {"celsius": 500, "log10_per_second": {"r²SCAN+rVV10": -2.4, "HSE06-D3(BJ)": -1.5, "rev-vdW-DF2": -3.3, "RPBE": -7.8, "ωB97M-V on a cluster": -2.8}, "spread_in_decades": 1.8}]}, {"of": "From the path's start over the saddle. The molecule can desorb instead, so this doesn't rank gases by how readily they react.", "rates": [{"celsius": 300, "log10_per_second": {"r²SCAN+rVV10": 4.4, "HSE06-D3(BJ)": 4.1, "rev-vdW-DF2": 3.4, "RPBE": null, "ωB97M-V on a cluster": 2.8}, "spread_in_decades": 1.6}, {"celsius": 400, "log10_per_second": {"r²SCAN+rVV10": 5.5, "HSE06-D3(BJ)": 5.2, "rev-vdW-DF2": 4.7, "RPBE": null, "ωB97M-V on a cluster": 4.1}, "spread_in_decades": 1.4}, {"celsius": 500, "log10_per_second": {"r²SCAN+rVV10": 6.3, "HSE06-D3(BJ)": 6.0, "rev-vdW-DF2": 5.6, "RPBE": null, "ωB97M-V on a cluster": 5.1}, "spread_in_decades": 1.2}]}, {"of": "Backwards from the path's end over the saddle.", "rates": [{"celsius": 300, "log10_per_second": {"r²SCAN+rVV10": -4.8, "HSE06-D3(BJ)": -5.3, "rev-vdW-DF2": -2.7, "RPBE": -2.1, "ωB97M-V on a cluster": -6.5}, "spread_in_decades": 3.8}, {"celsius": 400, "log10_per_second": {"r²SCAN+rVV10": -2.1, "HSE06-D3(BJ)": -2.6, "rev-vdW-DF2": -0.3, "RPBE": 0.2, "ωB97M-V on a cluster": -3.6}, "spread_in_decades": 3.3}, {"celsius": 500, "log10_per_second": {"r²SCAN+rVV10": -0.2, "HSE06-D3(BJ)": -0.5, "rev-vdW-DF2": 1.4, "RPBE": 1.9, "ωB97M-V on a cluster": -1.4}, "spread_in_decades": 2.8}]}]}, "states": {"about": "All of these are r²SCAN+rVV10's, unless a key names another method. An atom's number is its place in the cell, and a bonded neighbour is any atom within about 1.3 times the sum of the covalent radii, which at a saddle can be a mere contact. Energies count from the surface before the step, with any arriving gas far away. An imaginary wavenumber is from DFT's curvature along a direction that the optimiser's model gave, so its size is a lower limit. Stiff vibrations are the harmonic ones above 1300 cm⁻¹, of the atoms around the reacting bonds alone. Bader's charges are left out where their basins were doubtful, and on a slab with covalent bonds between like atoms, where their signs can mislead. Löwdin's are on another scale, and are too positive by the electrons that their orbitals miss, as their mean shows. A slab's gap and edges are those of the whole thin slab at its k-points, surface states and underside included, so they aren't the material's own. Those points omit Γ, so they can overstate even the slab's gap, and serve only to compare states. Where a molecule has no bound empty level, its LUMO is a state of its box. The dipole is the whole cell's, and is positive where its positive end is on top.", "in_order": [{"state": "the surface before the step", "is": "a minimum", "stiff_vibrations_per_cm": [2015, 2043], "bonded_neighbours_Å": {"Ge4": "Ge8 2.43, Ge7 2.43, Ge16 2.43", "Ge8": "Ge4 2.43, Ge5 2.50, Ge20 2.57"}, "loewdin_charges_e": {"Ge4": 0.18, "Ge8": -0.08, "mean of all atoms": 0.03}, "gap_eV": {"r²SCAN+rVV10": 0.98, "HSE06-D3(BJ)": 1.33}, "band_edges_from_the_vacuum_eV": {"r²SCAN+rVV10": {"highest_filled": -5.0, "lowest_empty": -4.02}, "HSE06-D3(BJ)": {"highest_filled": -5.14, "lowest_empty": -3.81}}, "dipole_e_Å": -0.06}, {"state": "the arriving gas", "is": "a molecule of SiHCl₃", "lengths_Å": {"Si83–H87": 1.47}, "stiff_vibrations_per_cm": [2303], "bonded_neighbours_Å": {"Si83": "H87 1.47, Cl86 2.03, Cl84 2.03, Cl85 2.03", "H87": "Si83 1.47"}, "loewdin_charges_e": {"Si83": 1.09, "H87": -0.08, "mean of all atoms": 0.07}, "homo_lumo_gap_eV": {"r²SCAN+rVV10": 7.45, "HSE06-D3(BJ)": 8.21}}, {"state": "the path's start", "is": "a minimum", "energy_eV": -0.39, "lengths_Å": {"Si83–Ge4": 4.59, "H87–Ge8": 2.7, "Si83–H87": 1.48}, "stiff_vibrations_per_cm": [2020, 2045, 2220], "bonded_neighbours_Å": {"Ge4": "Ge8 2.43, Ge7 2.50, Ge16 2.58", "Ge8": "Ge4 2.43, Ge5 2.43, Ge20 2.44", "Si83": "H87 1.48, Cl86 2.03, Cl85 2.03, Cl84 2.03", "H87": "Si83 1.48"}, "loewdin_charges_e": {"Ge4": -0.08, "Ge8": 0.17, "Si83": 1.06, "H87": -0.12, "mean of all atoms": 0.03}, "gap_eV": {"r²SCAN+rVV10": 1.0, "HSE06-D3(BJ)": 1.33}, "dipole_e_Å": -0.1}, {"state": "the saddle", "is": "a saddle", "energy_eV": 0.47, "lengths_Å": {"Si83–Ge4": 2.92, "H87–Ge8": 1.79, "Si83–H87": 1.62}, "angles_deg": {"H87–Si83–Ge4": 71, "Si83–H87–Ge8": 123}, "imaginary_wavenumber_per_cm": 136, "stiff_vibrations_per_cm": [1359, 2049, 2064], "bonded_neighbours_Å": {"Ge4": "Ge8 2.44, Ge7 2.48, Ge16 2.49, Si83 2.92", "Ge8": "H87 1.79, Ge20 2.44, Ge4 2.44, Ge5 2.45", "Si83": "H87 1.62, Cl86 2.03, Cl85 2.05, Cl84 2.08, Ge4 2.92", "H87": "Si83 1.62, Ge8 1.79"}, "loewdin_charges_e": {"Ge4": -0.15, "Ge8": 0.19, "Si83": 1.02, "H87": -0.07, "mean of all atoms": 0.03}, "gap_eV": {"r²SCAN+rVV10": 1.04, "HSE06-D3(BJ)": 1.42}, "dipole_e_Å": -0.23}, {"state": "the path's end", "is": "a minimum", "energy_eV": -1.59, "lengths_Å": {"Si83–Ge4": 2.42, "H87–Ge8": 1.54, "Si83–H87": 3.85}, "stiff_vibrations_per_cm": [2055, 2059, 2060], "bonded_neighbours_Å": {"Ge4": "Si83 2.42, Ge8 2.45, Ge7 2.45, Ge16 2.47", "Ge8": "H87 1.54, Ge20 2.43, Ge5 2.44, Ge4 2.45", "Si83": "Cl85 2.05, Cl86 2.05, Cl84 2.05, Ge4 2.42", "H87": "Ge8 1.54"}, "loewdin_charges_e": {"Ge4": -0.06, "Ge8": 0.1, "Si83": 0.92, "H87": -0.02, "mean of all atoms": 0.03}, "gap_eV": {"r²SCAN+rVV10": 2.1, "HSE06-D3(BJ)": 2.46}, "dipole_e_Å": -0.22}]}, "structures": {"about": "Positions in Å of the reacting groups and the atoms that hold them, with the vacuum along +z. The slab is periodic in its plane, so two bonded atoms may be printed a cell apart. The minima and saddles are r²SCAN+rVV10's.", "the path's start": "Ge4 1.90 3.96 15.67; Ge5 5.95 4.25 15.16; Ge7 0.06 5.58 15.20; Ge8 3.77 5.28 14.84; Ge16 2.06 2.91 13.32; Ge20 3.97 7.08 13.21; Si83 3.92 7.31 18.08; Cl84 4.05 9.20 18.80; Cl85 5.54 6.23 18.68; Cl86 2.22 6.44 18.74; H87 3.91 7.33 16.60", "the saddle": "Ge4 1.96 4.08 15.48; Ge5 6.03 4.25 15.14; Ge7 0.05 5.63 15.18; Ge8 3.90 5.42 14.86; Ge16 1.97 2.82 13.33; Ge20 4.02 7.18 13.18; Si83 3.43 5.06 17.80; Cl84 5.05 5.96 18.73; Cl85 3.72 3.12 18.40; Cl86 1.77 5.87 18.62; H87 3.76 6.02 16.54", "the path's end": "Ge4 2.00 4.29 15.28; Ge5 6.00 4.27 15.19; Ge7 -0.01 5.68 15.18; Ge8 4.01 5.68 15.18; Ge16 2.00 2.81 13.30; Ge20 3.99 7.08 13.20; Si83 2.03 3.53 17.58; Cl84 3.75 4.21 18.47; Cl85 1.93 1.54 18.06; Cl86 0.46 4.42 18.56; H87 4.03 6.60 16.41"}, "run_times": ["relaxations with the learned potential PET-MAD and D3(BJ) (82 atoms): 18 s on 8 vCPUs (Intel Xeon).", "search for the step's paths with the learned potential PET-MAD and D3(BJ) (87 atoms): 666 s on 16 vCPUs (AMD EPYC).", "r²SCAN+rVV10 relaxation in our DFT code, with the learned potential PET-MAD choosing the steps, 4 runs (82 to 87 atoms): 123 to 247 s each on 16 vCPUs (AMD EPYC, Intel Xeon).", "r²SCAN+rVV10 single point in our DFT code, with a search for lower electronic states, 7 runs (82 to 87 atoms): 145 to 436 s each on 16 vCPUs (AMD EPYC, AMD EPYC 9755, AMD EPYC 9R45, Intel Xeon 6975P-C).", "r²SCAN+rVV10 relaxation of a molecule in our DFT code, with the learned potential PET-MAD choosing the steps (5 atoms): 15 s on 8 vCPUs (AMD EPYC).", "r²SCAN+rVV10 single point of a molecule in our DFT code, with a search for lower electronic states (5 atoms): 18 s on 8 vCPUs (AMD EPYC).", "r²SCAN+rVV10 search for saddles and their ends in our DFT code, with the learned potential PET-MAD choosing the steps (87 atoms): 708 s on 16 vCPUs (AMD EPYC).", "rev-vdW-DF2 single point of a molecule in our DFT code, with a search for lower electronic states (5 atoms): 12 s on 8 vCPUs (AMD EPYC).", "RPBE single point of a molecule in our DFT code, with a search for lower electronic states (5 atoms): 7 s on 8 vCPUs (AMD EPYC).", "HSE06-D3(BJ) single point of a molecule in our DFT code, with a search for lower electronic states (5 atoms): 16 s on 8 vCPUs (AMD EPYC).", "rev-vdW-DF2 single point in our DFT code, with a search for lower electronic states (82 atoms): 182 s on 16 vCPUs (AMD EPYC).", "RPBE single point in our DFT code, with a search for lower electronic states (82 atoms): 160 s on 16 vCPUs (Intel Xeon).", "HSE06-D3(BJ) single point in our DFT code, with a search for lower electronic states (82 atoms): 23 s on one H200.", "rev-vdW-DF2 single points on 3 structures in our DFT code, with a search for lower electronic states (87 atoms): 659 s on 16 vCPUs (AMD EPYC 9755).", "RPBE single points on 3 structures in our DFT code, with a search for lower electronic states (87 atoms): 700 s on 16 vCPUs (Intel Xeon).", "HSE06-D3(BJ) single points on 3 structures in our DFT code, with a search for lower electronic states (87 atoms): 69 s on one H100.", "r²SCAN+rVV10 force constants by finite differences in our DFT code, 4 runs (82 to 87 atoms): 974 to 1,719 s each on 16 vCPUs (AMD EPYC, Intel Xeon).", "r²SCAN+rVV10 force constants by finite differences in our DFT code (5 atoms): 65 s on 8 vCPUs (AMD EPYC).", "single points of a molecule or a capped cluster in HSE06-D3(BJ), ωB97M-V, r²SCAN+rVV10, in a triple-zeta basis, in our DFT code, 5 runs (5 to 23 atoms): 5 to 59 s each on 8 vCPUs (AMD EPYC)."]}